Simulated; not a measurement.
{"formula": "Zn3N2", "space_group": "Ia-3", "property": "elastic stiffness", "method": {"name": "r²SCAN, from the stresses under strains of about 1% with the atoms relaxed, at 0 K", "program": "our DFT code", "known_error": "In our tests of r²SCAN on semiconductors and insulators without moments, the bulk modulus was typically 6% from the measured one (167 crystals), and the shear modulus 4%, mostly too high (57)."}, "notes": ["The constants are the independent ones, in Voigt's notation.", "The first three moduli are a polycrystal's, as Hill's means of Reuss's and Voigt's bounds, and they give the sound speeds and the Debye temperature. The hydrostatic bulk modulus is a single crystal's, in the limit of zero pressure. The minimum conductivity is Cahill's estimate of what vibrations alone would carry in the same solid fully disordered, at high temperature, and isn't the crystal's.", "An elastically stable crystal can still have unstable vibrations."], "caution": "The crystal's structure or ground state is in some doubt; see the notes after the results.", "values": {"bulk_modulus_GPa": 152, "shear_modulus_GPa": 65.6, "young_modulus_GPa": 172, "poisson_ratio": 0.31, "elastically_stable": true, "elastic_constants_GPa": {"C11": 223, "C12": 117, "C44": 75.5}, "density_g_per_cm3": 6.49, "hydrostatic_bulk_modulus_GPa": 152, "bulk_modulus_bounds_GPa": [152, 152], "shear_modulus_bounds_GPa": [64.6, 66.5], "universal_anisotropy_index": 0.15, "bulk_over_shear_modulus": 2.32, "young_moduli_along_x_y_z_GPa": [143, 143, 143], "linear_compressibilities_along_x_y_z_per_TPa": [2.19, 2.19, 2.19], "longitudinal_sound_speed_km_per_s": 6.07, "transverse_sound_speed_km_per_s": 3.18, "mean_sound_speed_km_per_s": 3.55, "debye_temperature_K": 469, "minimum_lattice_thermal_conductivity_W_per_m_K": 1.4}, "measured": ["Measured: density 6.22 g/cm³ (cubic, 298 K).", "Measured: density 6.22 g/cm³ (cubic D5_3 type)."], "structure": {"cell": {"a": 9.716}, "sites": [["Zn", "48e", 0.0997, 0.1484, 0.6234], ["N", "8a", 0, 0, 0], ["N", "24d", 0.2706, 0, 0.25]], "relaxed_in": "r²SCAN", "starting_structure": "a calculated one from the Materials Project"}, "ground_state": {"method": "r²SCAN", "program": "our DFT code", "energy_above_hull_meV_per_atom": 0, "magnetic_order": "none"}, "notes_on_the_results": {"notes": ["The remaining notes are on the crystal's structure and ground state.", "Only estimates put some other structures of this formula higher, so one may still be lower. They rest partly on a stored DFT result in ABINIT's r²SCAN, shifted by a fit to the scale of our DFT code's r²SCAN, and partly on a structure that a learned potential relaxed, and DFT didn't.", "In r²SCAN, a gap as narrow as this crystal's is often half the real one, or less."]}, "run_times": {"this_property": ["Our DFT code, r²SCAN relaxation in a fixed cell for the elastic constants, 2 runs (40 atoms, 7×7×7 k-mesh, 4 steps): 4.6 to 4.9 min each on 16 vCPUs (AMD EPYC)."]}}